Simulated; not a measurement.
{"formula": "MnInGaS4", "space_group": "R3m", "property": "magnetic ground state among collinear orders", "method": {"name": "r²SCAN+rVV10", "program": "dft", "known_error": "On metals of V to Ni other than oxides and halides in our tests, it told rightly whether a magnet has a net moment or is an antiferromagnet in 82 of 96, made strong magnets' net moments 14% too large on average, and gave moments to 13 of 22 that have no magnetic order. Its competing phases and elements may have used any of our builds. Put on one zero, their energies agreed within 0.13 meV per atom in nine of ten, but about one magnetic run in fifty ended in another state."}, "notes": ["The moments are spins alone, and a site's is that within a sphere whose radius is about 0.4 of its atom's shortest bond.", "Plain r²SCAN's moments in the antiferromagnetic metals that we tested were about right where the measured ones are large, but 1 to 2 μB too high where those are about 2 μB or less. Plain r²SCAN also gives moments, small or large, to many metals that have no magnetic order."], "caution": "Some of these results are doubtful; see the notes after them.", "values": {"magnetic_order": "antiferromagnetic", "kind_of_order_is_decided_in_this_method": true, "net_moment_μB_per_formula_unit": 0.0, "site_moments_μB": {"Mn": [3.94, -3.94]}, "list_of_orders": [{"order": "spins opposed in 2/3 of the Mn–Mn pairs at 3.83 Å, 2/3 at 6.64 Å and half at 12.26 Å", "energy_meV_per_magnetic_atom": -117}, {"order": "the ground state's order (spins opposed in 2/3 of the Mn–Mn pairs at 3.83 Å, 2/3 at 6.64 Å and 2/3 at 12.26 Å)", "energy_meV_per_magnetic_atom": -116}, {"order": "spins opposed in 2/3 of the Mn–Mn pairs at 3.83 Å, 2/3 at 6.64 Å and 1/3 at 12.26 Å", "energy_meV_per_magnetic_atom": -116}, {"order": "spins opposed in 2/3 of the Mn–Mn pairs at 3.83 Å, 1/3 at 6.64 Å and 2/3 at 12.26 Å", "energy_meV_per_magnetic_atom": -109}, {"order": "parallel spins", "energy_meV_per_magnetic_atom": 0}]}, "structure": {"cell": {"a": 3.801, "c": 36.214}, "sites": [["Mn", "3a", 0, 0, 0], ["In", "3a", 0, 0, 0.228], ["Ga", "3a", 0, 0, 0.4564], ["S", "3a", 0, 0, 0.1001], ["S", "3a", 0, 0, 0.3543], ["S", "3a", 0, 0, 0.5191], ["S", "3a", 0, 0, 0.9311]], "relaxed_in": "r²SCAN+rVV10", "starting_structure": "a calculated one from the Open Quantum Materials Database"}, "ground_state": {"method": "r²SCAN+rVV10", "program": "dft", "energy_above_hull_meV_per_atom": 89}, "notes_on_the_results": {"notes": ["By their coarse meshes of k-points, the list's energies can be several meV off.", "Spins are opposed in 2/3 of the Mn–Mn pairs at 3.80 Å. The spins form alternating (012) layers, 3.2 Å apart.", "This is the lowest state found from seven collinear starts. The list's distances and energies, per Mn, are from rougher runs with fewer k-points, on the structure relaxed from parallel spins. With the two compared states relaxed and with the full k-points, this state lies 130 meV per Mn below parallel spins. The order that is lowest in the list ends 0.1 meV per Mn above this one. The list leaves out further states, from −105 up.", "By our own fit to the orders' energies, the Mn–Mn pairs at 3.83 Å favour opposed spins, yet this order has 1/3 of them parallel. So a non-collinear order, which this search leaves out, may be lower.", "In its magnetic order, a distortion strains the crystal by up to 0.3% and shifts atoms by up to 0.02 Å, which is averaged out in the structure that is given. Before that averaging, Mn has 4 S (1 at 2.30, 2 at 2.33 and 1 at 2.50 Å).", "The ground state's bands, in r²SCAN+rVV10, touch or overlap only slightly, and that functional can close a real gap."]}}